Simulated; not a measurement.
{"material": "amorphous SiO₂/largely crystalline HfO₂ with an oxide layer of 75% Al and 25% Li", "family": "dipole layers between amorphous silica and largely crystalline hafnia", "design": {"dopant": "Al", "codopant": "Li", "share": 25}, "added_cations_1e14_per_cm2": {"Al": 5.44, "Li": 1.81}, "method": "Learned potentials made this structure. NEP89 quenched the two films, and PET-MAD relaxed them, and then, with every mass set to 25 u, melted the middle of the stack at 5000 K, held it at 3200 K for 4.5 ps, cooled it to 1400 K in 9 ps and then to 100 K, and relaxed it. r²SCAN at 500 eV (PAW, Γ point, dipole correction) then relaxed it for up to 12 steps, towards 0.12 eV/Å. Atoms tagged 0 stayed where the potentials put them, and those tagged 2 moved as one body. The undoped stacks' and crystalline oxides' values were calculated beforehand in the DFT code, with the same PAW files. A threshold shift is the vacuum step of a blank, which is the same stack with a layer of HfO₂, less this stack's.", "check_against_measurements": "This method missed its check: for six elements, differences between mean shifts were 0.32 V off, where 0.25 was allowed and predicting no change gives 0.44. That supports a large change's direction, and not its size. The other quantities are unchecked. Measured with Al alone, in other stacks: +40 mV for each 10¹⁴/cm² (Suarez-Segovia et al., IEEE Electron Device Letters), and +0.12 V for 0.56 nm of its oxide (Zheng et al., IEEE Transactions on Electron Devices, 2022). No measured shift was compared for Li.", "limits": "There is no silicon channel, gate metal or fixed charge, and the layer was put at the interface by hand. The potentials have no explicit long-range electrostatics. PET-MAD's energies favour large dipoles more than r²SCAN's do, so it probably exaggerates differences between layers. The slab's free faces can set its gap. The melt's height is fixed by an assumed volume for each oxide, which the added thickness mostly repeats.", "note": "This is one small glass. Its step scatters from glass to glass by 0.6 to 1.2 V, depending on the layer, so only the mean of many is a prediction. A state's shares are as the DFT code divides it among the atoms, and another division would give other shares.", "zero_of_the_shifts": "The blank only adds HfO₂ to HfO₂, which should shift nothing, yet its vacuum step lies 0.26 ± 0.05 V from that of the stack with no layer, for an unknown cause. So the zero of these shifts is unsure by about that much, and those from the blank were mostly more negative than the measured ones.", "threshold_shift_of_all_cells_V": {"mean": -0.305, "standard_error": 0.081, "cells": 128, "mean_from_the_stack_with_no_layer": -0.041}, "r2SCAN": {"vacuum_step_hafnia_less_silica_eV": -1.686, "slab_gap_eV": 3.88, "highest_filled_state_shares": {"Si": 0.02, "O": 0.94, "Hf": 0.02, "Al": 0.02, "Li": 0.0}, "lowest_empty_state_shares": {"Si": 0.0, "O": 0.4, "Hf": 0.6, "Al": 0.0, "Li": 0.0}, "threshold_shift_V": 0.281, "largest_force_left_eV_per_angstrom": 0.114, "dopants": {"Al": {"effective_coordination_number": 4.2, "oxygen_bond_angstrom": 1.796, "share_of_its_oxygens_on_Si": 0.43, "share_of_its_oxygens_on_Hf": 0.52}, "Li": {"effective_coordination_number": 2.98, "oxygen_bond_angstrom": 2.028, "share_of_its_oxygens_on_Si": 0.43, "share_of_its_oxygens_on_Hf": 0.57}}, "Si_O_Si_bridges": 42, "oxygens_on_one_Si": 12, "O_O_bonds": 0}, "structure_from_the_learned_potentials": {"cell_angstrom": [10.5, 10.5, 28.0], "elements": "Si O Si O O Si Si O Si O O O O Si O Si O O O O Si O Si O O Si Si Si O O O O Si O O Si O O O Si O O O Si O Si O O O O O O O Si Si O O O O O O O Si Si Si O Si O O Si O O O Hf O O O Hf Hf O Hf O O O O O O O O O O Hf O O O Hf O O O Hf O O O O O Hf O O O Hf O Hf O Hf Hf O Hf O O O O O Hf Hf O Hf Hf O O O Hf O Hf Hf O O Hf O O O Hf O Hf Hf Al O Al O Al O O Li O Al Al O O O O Li O Al", "tags": "000011000110111111111010000111101010110101001101010011001110000000001100122111212212122122211111112122112221221221221211122211112212211221222111111111111111111111", "positions_angstrom": [[4.75, 7.036, 8.631], [2.42, 5.132, 5.885], [0.911, 1.338, 6.15], [9.968, 1.146, 5.381], [0.899, 1.81, 16.685], [7.32, 5.613, 9.314], [4.015, 5.354, 6.263], [6.361, 6.863, 8.841], [9.177, 10.267, 5.814], [10.308, 8.474, 9.79], [2.281, 4.167, 13.244], [8.077, 5.046, 7.984], [0.303, 2.785, 11.948], [3.677, 9.414, 9.742], [6.35, 4.431, 9.916], [10.152, 9.026, 11.368], [2.292, 3.939, 10.636], [8.05, 1.983, 13.289], [4.509, 0.198, 9.098], [2.26, 8.856, 9.128], [1.386, 4.559, 9.422], [4.184, 5.686, 7.872], [2.402, 10.447, 12.273], [8.884, 2.545, 8.096], [4.571, 6.675, 5.475], [6.017, 2.934, 6.238], [1.333, 4.062, 6.479], [6.79, 2.827, 13.733], [2.746, 9.696, 13.645], [7.089, 7.412, 12.376], [3.559, 9.921, 11.262], [9.097, 10.41, 7.454], [9.862, 2.777, 10.646], [2.568, 8.235, 5.494], [2.508, 1.607, 12.304], [8.727, 3.839, 7.123], [9.015, 10.022, 11.93], [6.467, 1.695, 10.028], [7.56, 3.459, 6.033], [8.507, 6.627, 12.039], [10.188, 4.301, 6.486], [6.15, 3.369, 12.295], [1.618, 2.688, 5.644], [0.97, 7.788, 8.847], [1.312, 6.218, 9.204], [10.199, 2.034, 15.537], [4.386, 8.223, 7.571], [8.367, 3.181, 10.959], [6.209, 0.022, 7.49], [9.874, 1.263, 9.943], [0.701, 8.116, 7.312], [10.209, 9.089, 5.294], [10.396, 4.005, 9.705], [1.901, 3.147, 12.079], [6.171, 10.5, 5.86], [0.667, 1.459, 7.75], [8.314, 6.109, 10.487], [8.832, 5.464, 13.096], [4.37, 7.847, 10.0], [5.818, 1.536, 5.399], [7.659, 10.104, 5.284], [1.819, 3.884, 8.0], [4.148, 8.184, 5.948], [5.887, 1.155, 8.6], [1.2, 8.951, 6.008], [4.926, 4.071, 5.846], [9.696, 1.158, 8.34], [5.078, 9.391, 5.359], [8.964, 5.51, 16.324], [6.784, 3.131, 10.81], [1.77, 10.483, 6.02], [5.759, 2.565, 7.809], [9.306, 7.285, 18.51], [4.223, 2.344, 22.292], [0.223, 9.347, 20.703], [4.069, 0.574, 18.83], [3.68, 6.672, 13.078], [5.37, 0.065, 15.0], [6.889, 7.593, 21.189], [5.146, 8.694, 14.213], [4.226, 5.842, 22.29], [3.08, 0.594, 22.713], [7.691, 7.57, 15.101], [5.522, 7.592, 22.661], [6.544, 5.69, 17.055], [0.225, 5.846, 20.703], [5.474, 9.346, 20.705], [9.954, 0.737, 14.647], [0.27, 4.093, 22.658], [7.999, 2.343, 20.9], [8.002, 5.844, 20.898], [2.798, 4.469, 17.404], [3.581, 8.93, 17.591], [8.67, 9.25, 17.219], [6.668, 4.081, 19.031], [5.363, 5.805, 18.648], [3.478, 4.508, 15.557], [9.351, 0.595, 18.816], [8.33, 4.094, 22.711], [0.051, 5.726, 18.581], [5.471, 2.345, 20.704], [3.082, 7.594, 22.712], [1.349, 3.98, 18.976], [1.316, 7.566, 19.059], [0.22, 2.342, 20.7], [9.475, 2.342, 22.288], [3.079, 4.094, 22.716], [1.37, 0.675, 19.057], [5.521, 4.093, 22.66], [9.478, 9.343, 22.291], [6.452, 2.277, 17.166], [9.474, 5.842, 22.288], [0.273, 0.595, 22.66], [7.693, 3.953, 17.188], [1.638, 4.094, 21.187], [2.752, 9.345, 20.901], [2.57, 0.359, 17.346], [5.474, 5.843, 20.704], [8.962, 2.149, 16.73], [6.634, 0.52, 19.094], [6.379, 7.672, 18.846], [8.332, 0.596, 22.715], [4.225, 9.344, 22.29], [6.888, 0.594, 21.19], [3.629, 0.554, 15.686], [10.364, 9.145, 18.545], [7.915, 7.253, 16.932], [9.32, 4.006, 18.497], [2.749, 2.345, 20.902], [2.752, 5.843, 20.901], [5.026, 2.362, 18.617], [5.522, 0.595, 22.662], [1.638, 0.593, 21.186], [5.221, 9.434, 18.574], [2.663, 7.219, 15.328], [8.0, 9.344, 20.907], [1.64, 7.594, 21.187], [6.127, 9.971, 16.785], [8.331, 7.591, 22.715], [0.272, 7.595, 22.659], [6.888, 4.094, 21.187], [1.294, 5.895, 17.088], [7.819, 0.55, 17.47], [0.016, 2.249, 18.571], [2.968, 5.516, 14.208], [5.58, 1.975, 14.415], [6.873, 8.355, 13.827], [7.273, 10.067, 14.085], [3.439, 8.137, 14.036], [4.165, 4.18, 18.92], [10.219, 3.5, 14.903], [5.001, 7.012, 11.791], [3.676, 6.358, 17.793], [8.983, 4.729, 14.634], [8.702, 0.4, 13.409], [3.378, 2.458, 17.368], [1.181, 9.221, 17.077], [7.372, 3.891, 14.898], [9.814, 7.606, 12.114], [3.844, 2.605, 15.29], [1.025, 9.806, 11.721], [2.374, 7.562, 17.131]]}, "structure_after_r2SCAN": {"cell_angstrom": [10.5, 10.5, 28.0], "elements": "Si O Si O O Si Si O Si O O O O Si O Si O O O O Si O Si O O Si Si Si O O O O Si O O Si O O O Si O O O Si O Si O O O O O O O Si Si O O O O O O O Si Si Si O Si O O Si O O O Hf O O O Hf Hf O Hf O O O O O O O O O O Hf O O O Hf O O O Hf O O O O O Hf O O O Hf O Hf O Hf Hf O Hf O O O O O Hf Hf O Hf Hf O O O Hf O Hf Hf O O Hf O O O Hf O Hf Hf Al O Al O Al O O Li O Al Al O O O O Li O Al", "tags": "000011000110111111111010000111101010110101001101010011001110000000001100122111212212122122211111112122112221221221221211122211112212211221222111111111111111111111", "positions_angstrom": [[4.75, 7.036, 8.631], [2.42, 5.132, 5.885], [0.911, 1.338, 6.15], [9.968, 1.146, 5.381], [0.624, 1.282, 16.401], [7.302, 5.601, 9.289], [4.015, 5.354, 6.263], [6.361, 6.863, 8.841], [9.177, 10.267, 5.814], [10.206, 8.341, 9.705], [2.184, 3.937, 13.246], [8.077, 5.046, 7.984], [0.177, 2.752, 11.927], [3.652, 9.402, 9.756], [6.292, 4.437, 9.856], [9.97, 8.898, 11.241], [2.222, 3.798, 10.629], [7.711, 1.63, 12.999], [4.519, 0.177, 9.143], [2.225, 8.86, 9.137], [1.37, 4.537, 9.424], [4.184, 5.686, 7.872], [2.15, 10.261, 12.221], [8.884, 2.545, 8.096], [4.571, 6.675, 5.475], [6.017, 2.934, 6.238], [1.333, 4.062, 6.479], [6.542, 2.561, 13.508], [2.301, 9.259, 13.466], [7.004, 7.222, 12.295], [3.408, 9.884, 11.265], [9.097, 10.41, 7.454], [9.782, 2.794, 10.6], [2.568, 8.235, 5.494], [2.299, 1.423, 12.378], [8.727, 3.839, 7.123], [8.695, 9.789, 11.636], [6.496, 1.674, 10.004], [7.56, 3.459, 6.033], [8.462, 6.499, 12.016], [10.188, 4.301, 6.486], [5.996, 3.334, 12.17], [1.618, 2.688, 5.644], [0.97, 7.788, 8.847], [1.347, 6.206, 9.223], [9.954, 1.59, 15.256], [4.386, 8.223, 7.571], [8.305, 3.247, 10.942], [6.209, 0.022, 7.49], [9.81, 1.269, 9.943], [0.701, 8.116, 7.312], [10.209, 9.089, 5.294], [10.363, 4.012, 9.679], [1.782, 2.982, 12.046], [6.171, 10.5, 5.86], [0.667, 1.459, 7.75], [8.325, 6.029, 10.454], [8.786, 5.332, 13.075], [4.342, 7.831, 10.001], [5.818, 1.536, 5.399], [7.659, 10.104, 5.284], [1.819, 3.884, 8.0], [4.148, 8.184, 5.948], [5.887, 1.155, 8.6], [1.2, 8.951, 6.008], [4.926, 4.071, 5.846], [9.696, 1.158, 8.34], [5.078, 9.391, 5.359], [8.763, 5.078, 16.244], [6.732, 3.134, 10.731], [1.77, 10.483, 6.02], [5.759, 2.565, 7.809], [9.015, 6.761, 18.353], [3.898, 1.728, 21.965], [-0.102, 8.731, 20.377], [3.768, 0.016, 18.507], [3.675, 6.373, 12.964], [5.217, -0.146, 14.843], [6.564, 6.977, 20.862], [4.906, 8.583, 13.9], [3.901, 5.226, 21.964], [2.755, -0.022, 22.387], [7.134, 7.055, 15.015], [5.197, 6.976, 22.335], [6.278, 5.075, 16.805], [-0.1, 5.23, 20.377], [5.149, 8.73, 20.378], [9.812, 0.406, 14.217], [-0.054, 3.477, 22.332], [7.674, 1.727, 20.574], [7.677, 5.228, 20.572], [2.512, 3.924, 17.131], [3.276, 8.408, 17.293], [8.445, 8.675, 16.923], [6.334, 3.395, 18.696], [5.042, 5.204, 18.338], [3.455, 4.138, 15.426], [9.039, 0.039, 18.529], [8.005, 3.478, 22.385], [-0.311, 5.142, 18.176], [5.146, 1.729, 20.378], [2.757, 6.978, 22.386], [1.008, 3.417, 18.658], [1.048, 6.997, 18.695], [-0.105, 1.726, 20.374], [9.15, 1.726, 21.961], [2.754, 3.478, 22.39], [1.059, 0.055, 18.727], [5.196, 3.477, 22.334], [9.153, 8.727, 21.965], [6.13, 1.633, 16.748], [9.15, 5.226, 21.962], [-0.052, -0.021, 22.334], [7.383, 3.351, 16.89], [1.313, 3.478, 20.861], [2.427, 8.729, 20.575], [2.288, -0.185, 17.015], [5.149, 5.227, 20.377], [8.664, 1.549, 16.377], [6.335, -0.051, 18.78], [6.086, 7.081, 18.532], [8.007, -0.02, 22.389], [3.9, 8.728, 21.964], [6.563, -0.022, 20.863], [3.404, 0.098, 15.384], [10.103, 8.599, 18.24], [7.568, 6.736, 16.806], [8.993, 3.38, 18.189], [2.424, 1.729, 20.576], [2.428, 5.227, 20.575], [4.727, 1.786, 18.28], [5.197, -0.021, 22.336], [1.313, -0.023, 20.86], [4.913, 8.874, 18.268], [2.513, 6.812, 15.123], [7.675, 8.728, 20.581], [1.315, 6.978, 20.86], [5.854, 9.378, 16.54], [8.006, 6.975, 22.388], [-0.052, 6.979, 22.333], [6.563, 3.478, 20.86], [1.016, 5.332, 16.744], [7.561, -0.056, 17.164], [-0.276, 1.674, 18.274], [2.954, 5.258, 14.136], [5.283, 1.729, 14.099], [6.63, 8.079, 13.758], [7.189, 9.74, 14.109], [3.243, 7.848, 13.846], [3.853, 3.596, 18.642], [9.991, 3.116, 14.784], [5.003, 6.787, 11.72], [3.354, 5.843, 17.618], [8.832, 4.409, 14.509], [8.442, 0.093, 13.148], [3.061, 1.923, 17.071], [0.89, 8.683, 16.748], [7.216, 3.53, 14.69], [9.744, 7.515, 12.103], [3.491, 2.271, 14.778], [0.76, 9.83, 11.528], [2.069, 7.041, 16.917]]}, "run_times": ["melt and quench of 2 cells with the learned potential PET-MAD, 64 runs (162 atoms): 2,732 to 5,122 s each on 4 vCPUs (AMD EPYC, Intel Xeon).", "r²SCAN relaxation, 128 runs (162 atoms): 128 to 1,038 s each on 16 vCPUs (AMD EPYC, Intel Xeon).", "HSE06 single point, 4 runs (162 atoms): 562 to 957 s each on 16 vCPUs (AMD EPYC, Intel Xeon)."]}